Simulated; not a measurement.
{"formula": "RbLiBiF6", "space_group": "P-31c", "property": "Bader charges", "method": {"name": "r²SCAN, with Bader's analysis of the density", "program": "our DFT code", "known_error": "In our tests on over 100 crystals, our DFT code's and VASP's mean charges of an element differed by 0.01 e in the median, and by about 0.3 e at most, in perchlorates, where our DFT code's match a calculation with all the electrons."}, "notes": ["A Bader charge is not an oxidation state: in a salt it's usually smaller, and in an alloy it also counts how the atoms share the space.", "Our own script averages the atoms' charges, and gives any maximum of the density on a bond between two like atoms of a non-metal or metalloid to those atoms.", "The values leave out spin–orbit coupling.", "The remaining notes are on the crystal's structure and ground state.", "r²SCAN can choose the wrong magnetic order, or give one to a crystal that really has none."], "caution": "The crystal's structure or ground state is in some doubt; see the notes after the results.", "structure": {"cell": {"a": 5.545, "c": 12.252}, "sites": [["Rb", "2b", 0, 0, 0], ["Li", "2c", "1/3", "2/3", 0.25], ["Bi", "2d", "2/3", "1/3", 0.25], ["F", "12i", 0.0116, 0.3848, 0.1543]], "relaxed_in": "r²SCAN", "starting_structure": "a calculated one from the Alexandria database"}, "values": {"mean_charges_e": {"Rb": 0.94, "Li": 0.92, "Bi": 2.53, "F": -0.73}, "mean_basin_volumes_Å3": {"Rb": 27.5, "Li": 3.0, "Bi": 15.0, "F": 17.4}}, "ground_state": {"method": "r²SCAN", "program": "our DFT code", "energy_above_hull_meV_per_atom": 88, "magnetic_order": "ferromagnetic", "kind_of_order_is_decided_in_this_method": false}, "notes_on_the_results": {"notes": ["The basins leave out 8% of the cell, where the density is under 0.001 electrons per bohr³.", "The remaining notes are on the crystal's structure and ground state.", "The magnetic order is undecided, since a rougher run with opposed spins, which are slight within the atomic spheres, ended near or below parallel spins and wasn't followed up.", "In r²SCAN, a gap as narrow as this crystal's is often half the real one, or less.", "By the formula's charges, its Bi has a partly filled s shell, so in the real crystal those ions may split into two valences, and have no moments. In our tests the lowest forms of BaBiO₃, SrBiO₃ and BiO₂ had two Bi sites and no moments."]}, "run_times": {"this_property": ["Our DFT code, r²SCAN single point with Bader charges (18 atoms, 147 k-points, spin-polarised): 20 s on 16 vCPUs (Intel Xeon)."]}}